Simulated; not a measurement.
{"formula": "C9H14ClNO4", "space_group": "P-1", "property": "electric field gradients and quadrupole couplings", "method": {"name": "r²SCAN+rVV10", "program": "dft", "known_error": "In our tests on 74 crystals, 83 quadrupole couplings of various elements lay typically 10% from the measured ones, and within 25% four times in five, though small ones can be far off."}, "notes": ["The gradients are for atoms at rest. Vzz is the tensor's principal value of largest size. A coupling is the size of eQVzz/h, for the isotope's tabulated quadrupole moment Q (Stone, IAEA, INDC(NDS)-0833, 2021). A site's number counts its element's sites in the structure's order.", "Our tests had no ²H, and no ¹⁴N in a molecule. Where water or a CH₃, NH₃ or NH₄ group turns, a measured coupling is an average, and can be far smaller.", "The remaining notes are on the crystal's structure and ground state.", "In a crystal of molecules, the gap in r²SCAN+rVV10 was typically 35 to 45% narrower than by G₀W₀ in our tests."], "structure": {"cell": {"a": 7.044, "b": 8.353, "c": 8.94, "alpha": 89.18, "beta": 75.88, "gamma": 86.26}, "sites": [["C", "2i", 0.1901, 0.022, 0.2446], ["C", "2i", 0.2189, 0.1385, 0.3619], ["C", "2i", 0.2185, 0.3028, 0.3323], ["C", "2i", 0.2516, 0.0873, 0.5029], ["C", "2i", 0.2499, 0.4159, 0.4352], ["C", "2i", 0.2479, 0.5921, 0.4], ["C", "2i", 0.2829, 0.1953, 0.6108], ["C", "2i", 0.2815, 0.3584, 0.5749], ["C", "2i", 0.3154, 0.1363, 0.7623], ["H", "2i", 0.0487, 0.0455, 0.2157], ["H", "2i", 0.0621, 0.3098, 0.164], ["H", "2i", 0.1054, 0.6386, 0.3839], ["H", "2i", 0.176, 0.14, 0.8499], ["H", "2i", 0.1946, 0.8997, 0.2877], ["H", "2i", 0.1688, 0.4783, 0.1731], ["H", "2i", 0.2546, 0.9598, 0.5285], ["H", "2i", 0.2789, 0.6581, 0.4946], ["H", "2i", 0.3068, 0.4436, 0.6571], ["H", "2i", 0.3046, 0.0271, 0.1376], ["H", "2i", 0.3063, 0.3189, 0.0951], ["H", "2i", 0.3767, 0.0127, 0.7537], ["H", "2i", 0.3585, 0.6178, 0.2951], ["H", "2i", 0.413, 0.211, 0.804], ["O", "2i", 0.119, 0.6686, 0.0637], ["O", "2i", 0.2026, 0.7378, 0.7996], ["O", "2i", 0.3727, 0.5172, 0.8901], ["O", "2i", 0.4226, 0.782, 0.9555], ["N", "2i", 0.1872, 0.3556, 0.1825], ["Cl", "2i", 0.2807, 0.6762, 0.927]], "relaxed_in": "r²SCAN+rVV10", "starting_structure": "a measured one from the Crystallography Open Database"}, "values": {"sites": {"C1": {"Vzz_1e21_V_per_m2": 0.93, "asymmetry": 0.28}, "C2": {"Vzz_1e21_V_per_m2": 2.85, "asymmetry": 0.32}, "C3": {"Vzz_1e21_V_per_m2": 3.38, "asymmetry": 0.7}, "C4": {"Vzz_1e21_V_per_m2": 2.33, "asymmetry": 0.25}, "C5": {"Vzz_1e21_V_per_m2": 2.74, "asymmetry": 0.36}, "C6": {"Vzz_1e21_V_per_m2": 0.97, "asymmetry": 0.29}, "C7": {"Vzz_1e21_V_per_m2": 3.31, "asymmetry": 0.23}, "C8": {"Vzz_1e21_V_per_m2": 2.39, "asymmetry": 0.14}, "C9": {"Vzz_1e21_V_per_m2": 0.83, "asymmetry": 0.51}, "H1": {"Vzz_1e21_V_per_m2": 2.74, "asymmetry": 0.03, "isotope": "2H", "quadrupole_coupling_size_MHz": 0.189, "highest_NQR_line_MHz": 0.144}, "H2": {"Vzz_1e21_V_per_m2": 2.78, "asymmetry": 0.04, "isotope": "2H", "quadrupole_coupling_size_MHz": 0.192, "highest_NQR_line_MHz": 0.146}, "H3": {"Vzz_1e21_V_per_m2": 2.72, "asymmetry": 0.04, "isotope": "2H", "quadrupole_coupling_size_MHz": 0.188, "highest_NQR_line_MHz": 0.143}, "H4": {"Vzz_1e21_V_per_m2": 2.76, "asymmetry": 0.03, "isotope": "2H", "quadrupole_coupling_size_MHz": 0.191, "highest_NQR_line_MHz": 0.144}, "H5": {"Vzz_1e21_V_per_m2": 2.85, "asymmetry": 0.04, "isotope": "2H", "quadrupole_coupling_size_MHz": 0.197, "highest_NQR_line_MHz": 0.15}, "H6": {"Vzz_1e21_V_per_m2": 2.86, "asymmetry": 0.02, "isotope": "2H", "quadrupole_coupling_size_MHz": 0.197, "highest_NQR_line_MHz": 0.149}, "H7": {"Vzz_1e21_V_per_m2": 2.86, "asymmetry": 0.08, "isotope": "2H", "quadrupole_coupling_size_MHz": 0.197, "highest_NQR_line_MHz": 0.152}, "H8": {"Vzz_1e21_V_per_m2": 2.79, "asymmetry": 0.05, "isotope": "2H", "quadrupole_coupling_size_MHz": 0.193, "highest_NQR_line_MHz": 0.147}, "H9": {"Vzz_1e21_V_per_m2": 2.82, "asymmetry": 0.07, "isotope": "2H", "quadrupole_coupling_size_MHz": 0.195, "highest_NQR_line_MHz": 0.15}, "H10": {"Vzz_1e21_V_per_m2": 2.74, "asymmetry": 0.02, "isotope": "2H", "quadrupole_coupling_size_MHz": 0.19, "highest_NQR_line_MHz": 0.143}, "H11": {"Vzz_1e21_V_per_m2": 2.91, "asymmetry": 0.0, "isotope": "2H", "quadrupole_coupling_size_MHz": 0.201, "highest_NQR_line_MHz": 0.151}, "H12": {"Vzz_1e21_V_per_m2": 2.8, "asymmetry": 0.04, "isotope": "2H", "quadrupole_coupling_size_MHz": 0.193, "highest_NQR_line_MHz": 0.147}, "H13": {"Vzz_1e21_V_per_m2": 2.76, "asymmetry": 0.03, "isotope": "2H", "quadrupole_coupling_size_MHz": 0.191, "highest_NQR_line_MHz": 0.145}, "H14": {"Vzz_1e21_V_per_m2": 2.82, "asymmetry": 0.04, "isotope": "2H", "quadrupole_coupling_size_MHz": 0.195, "highest_NQR_line_MHz": 0.148}, "O1": {"Vzz_1e21_V_per_m2": 19.7, "asymmetry": 0.05, "isotope": "17O", "quadrupole_coupling_size_MHz": 12.2, "highest_NQR_line_MHz": 3.65}, "O2": {"Vzz_1e21_V_per_m2": 19.6, "asymmetry": 0.05, "isotope": "17O", "quadrupole_coupling_size_MHz": 12.1, "highest_NQR_line_MHz": 3.64}, "O3": {"Vzz_1e21_V_per_m2": 19.4, "asymmetry": 0.03, "isotope": "17O", "quadrupole_coupling_size_MHz": 12.0, "highest_NQR_line_MHz": 3.61}, "O4": {"Vzz_1e21_V_per_m2": 19.5, "asymmetry": 0.02, "isotope": "17O", "quadrupole_coupling_size_MHz": 12.1, "highest_NQR_line_MHz": 3.62}, "N": {"Vzz_1e21_V_per_m2": 1.65, "asymmetry": 0.31, "isotope": "14N", "quadrupole_coupling_size_MHz": 0.816, "highest_NQR_line_MHz": 0.676}, "Cl": {"Vzz_1e21_V_per_m2": 0.29, "asymmetry": 0.69, "Vzz_axis": "at 84° to its shortest bond (to O)", "isotope": "35Cl", "quadrupole_coupling_size_MHz": 0.569, "highest_NQR_line_MHz": 0.307}}}, "ground_state": {"method": "r²SCAN+rVV10", "program": "dft", "energy_above_hull_meV_per_atom": 435, "magnetic_order": "none"}, "notes_on_the_results": {"notes": ["By Löwdin's projections, Cl's p orbital along the axis of Vzz holds 1.01 electrons, and the two across it 1.01 each on average. These counts move charge from anions to cations, so they compare only between sites with like neighbours, and to about 0.03 electron. In our tests an imbalance of under 0.2 electron followed the gradient poorly.", "The remaining notes are on the crystal's structure and ground state.", "Its volume ends 7% smaller than in the measured structure from which it began. The calculation leaves out thermal and zero-point expansion."]}, "run_times": {"this_property": ["r²SCAN+rVV10 single point with electric field gradients (58 atoms, 90 k-points): 11 s on 16 vCPUs (AMD EPYC).", "r²SCAN+rVV10 single point (58 atoms, 90 k-points): 20 s on 16 vCPUs (AMD EPYC).", "Together these used 8.3 vCPU-minutes."]}}